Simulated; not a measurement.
{"formula": "Ba2ZnSn", "space_group": "Fm-3m", "property": "relaxed structure and formation energy", "method": {"name": "r²SCAN", "program": "dft", "known_error": "On alloys and other crystals with few anions or none in our tests, it missed measured formation enthalpies by 0.05 eV per atom and volumes by 1.5% on average. Its competing phases and elements may have used any of our builds. Put on one zero, their energies agreed within 0.13 meV per atom in nine of ten, but about one magnetic run in fifty ended in another state."}, "notes": ["A learned potential took the relaxation's first steps, and DFT finished it. No distortion of lower symmetry was looked for, except any that an order of spins or orbitals brings, so the crystal may be unstable against one.", "The values with spin–orbit coupling rest on a further run, with no atom moved. All the others leave it out.", "The hull is built from a list of measured and predicted phases of these elements, in the same method. Most of those were relaxed by a learned potential and then loosely by DFT, which in a few left the potential's cell as it was.", "The formation energy is relative to bcc Ba, hcp Zn and grey Sn.", "Our list of phases has no other structure of this formula, so none was compared."], "caution": "Some of these results are doubtful; see the notes after them.", "structure": {"cell": {"a": 8.376}, "sites": [["Ba", "8c", 0.25, 0.25, 0.25], ["Zn", "4a", 0, 0, 0], ["Sn", "4b", 0.5, 0.5, 0.5]], "relaxed_in": "r²SCAN", "before_relaxation": {"source": "a calculated one from the Alexandria database", "space_group": "Fm-3m", "cell": {"a": 8.415}, "sites": [["Ba", "8c", 0.25, 0.25, 0.25], ["Zn", "4a", 0, 0, 0], ["Sn", "4b", 0.5, 0.5, 0.5]]}}, "values": {"formation_energy_eV_per_atom": -0.527, "energy_above_hull_meV_per_atom": 98, "cohesive_energy_eV_per_atom": 2.73, "band_gap_eV": 0.0, "states_at_fermi_level_per_eV_per_atom": 0.03, "unenhanced_sommerfeld_coefficient_mJ_per_K2_per_mol_of_atoms": 0.07, "density_g_per_cm3": 5.19, "volume_Å3_per_atom": 36.73, "magnetic_order": "none", "formation_energy_with_spin_orbit_eV_per_atom": -0.529, "band_gap_with_spin_orbit_eV": 0.0, "states_at_fermi_level_with_spin_orbit_per_eV_per_atom": 0.03, "dimensions_of_bonding": 3, "is_polar": false, "nearest_neighbours_Å": {"Ba–Sn": 3.63, "Ba–Zn": 3.63}, "neighbours": {"Ba": "4 Sn at 3.63 Å, 4 Zn at 3.63 Å and 6 Ba at 4.19 Å", "Zn": "8 Ba at 3.63 Å [cube]", "Sn": "8 Ba at 3.63 Å [cube]"}, "lowest_mixture_of_other_formulas": [{"formula": "Ba2Sn", "space_group": "Pnma", "share_of_atoms": 0.625, "formation_energy_eV_per_atom": -0.769, "structure_is_from": "the Materials Project"}, {"formula": "BaZn5", "space_group": "Cmcm", "share_of_atoms": 0.25, "formation_energy_eV_per_atom": -0.26, "structure_is_from": "the Materials Project"}, {"formula": "BaZnSn", "space_group": "P6_3/mmc", "share_of_atoms": 0.125, "formation_energy_eV_per_atom": -0.636, "structure_is_from": "the Materials Project"}], "energy_above_that_mixture_meV_per_atom": 98}, "notes_on_the_results": {"notes": ["The states at the Fermi level are averaged over about 0.1 eV. Its bands overlap so little that this average may be what gives it most of them, so they and the Sommerfeld coefficient are only rough.", "The relaxed crystal is itself among the listed phases, one built by analogy with a form of Ba₂HgSn.", "No moments survive from a start with parallel spins.", "Any gap is under 0.05 eV, as the valence and conduction bands touch or nearly do. They are at most 0.03 eV apart.", "With spin–orbit coupling any gap is at most 0.04 eV.", "Its bands, in r²SCAN, touch or overlap only slightly, and that functional can close a real gap."]}, "run_times": {"relaxation_and_ground_state": ["The learned potential PET-MAD, first guess at the structure, which DFT may not use (4 atoms): 7 s on 4 vCPUs (AMD EPYC).", "r²SCAN single point, 4 runs (4 atoms): from 6 s (8×8×8 k-mesh) to 7 s (4×4×4 k-mesh, spin-polarised) on 4 vCPUs (AMD EPYC), summing to 25 s.", "r²SCAN relaxation, 3 runs (4 atoms): from 7 s (5×5×5 k-mesh, 4 steps) to 10 s (7×7×7 k-mesh, 4 steps) on 4 vCPUs (AMD EPYC), summing to 25 s.", "r²SCAN single point with band energies, 4 runs (4 atoms, 6×6×6 k-mesh): from 7 s (bands at 49 k-points) to 10 s (bands at 181 k-points) on 4 vCPUs (AMD EPYC), summing to 31 s.", "r²SCAN single point with density of states (4 atoms, 1,024 k-points): 9 s on 4 vCPUs (AMD EPYC).", "r²SCAN+SOC single point with density of states (4 atoms, 1,024 k-points): 19 s on 16 vCPUs (AMD EPYC).", "r²SCAN+SOC single point with band energies (4 atoms, 1,024 k-points, bands at 10 k-points): 7 s on 16 vCPUs (AMD EPYC).", "Together these used 13 vCPU-minutes."]}}